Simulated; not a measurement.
{"formula": "In4AsP3", "space_group": "Amm2", "property": "Seebeck coefficient against doping and temperature", "of": {"carriers": "electrons"}, "method": {"name": "Boltzmann equation at a constant relaxation time, on HSE06's bands with spin–orbit coupling, as our own script fitted them to its levels and r²SCAN's", "program": "The DFT code and BoltzTraP2 26.3.1", "known_error": "In our tests on 16 doped crystals with gaps under 1 eV in r²SCAN, it missed 66 measured coefficients by 20 μV/K in the median, and nine in ten by under 70."}, "notes": ["BoltzTraP2 interpolated the bands from 268 k-points that symmetry leaves distinct, and misses further points near the edges by about 2 meV.", "Each mass is that of one parabolic band with as many electrons and the same conductivity or Seebeck coefficient.", "The values without an axis are for grains of all orientations side by side.", "While one sign of carrier conducts, the coefficient depends on how the relaxation time changes with energy, and not on its length. The second set of values has scattering in proportion to the density of states, which in doped crystals missed measurements by more, nearly always falling short, and sometimes had the wrong sign.", "The highest power factor is sought among the dopings of 10¹⁷ to 10²¹ per cm³ that give the coefficient the carriers' own sign, and leave the Fermi level within 0.5 eV of the gap.", "Doping only moves the Fermi level in the static crystal's bands, which is crude at 10²¹ per cm³. Phonon drag and polarons are left out, and whether the crystal can be so doped or so heated isn't calculated."], "caution": "Some of these results are doubtful; see the notes after them.", "structure": {"cell": {"a": 4.195, "b": 8.392, "c": 11.87}, "sites": [["In", "2a", 0, 0, 0], ["In", "2a", 0, 0, 0.4955], ["In", "4e", 0.5, 0.2456, 0.2438], ["As", "2b", 0.5, 0, 0.8704], ["P", "2b", 0.5, 0, 0.371], ["P", "4d", 0, 0.2493, 0.6208]], "relaxed_in": "r²SCAN+rVV10", "starting_structure": "a calculated one from the Materials Project"}, "values": {"net_doping_per_cm3": [1e+18, 1e+19, 1e+20, 1e+21], "seebeck_coefficient_microvolt_per_K": {"300 K": [-170, -52, null, null], "600 K": [-257, -101, null, null], "900 K": [-315, -144, null, null]}, "seebeck_coefficient_with_scattering_by_density_of_states_microvolt_per_K": {"300 K": [-122, -21, null, null], "600 K": [-197, -49, null, null], "900 K": [-247, -79, null, null]}, "seebeck_coefficient_by_axis_microvolt_per_K": {"a": {"300 K": [-170, -52, null, null], "600 K": [-257, -101, null, null], "900 K": [-314, -144, null, null]}, "b": {"300 K": [-170, -52, null, null], "600 K": [-257, -101, null, null], "900 K": [-314, -143, null, null]}, "c": {"300 K": [-170, -52, null, null], "600 K": [-257, -101, null, null], "900 K": [-315, -144, null, null]}}, "conductivity_over_relaxation_time_1e18_per_ohm_m_s": {"300 K": [0.35, 2.8, null, null], "600 K": [0.31, 2.6, null, null], "900 K": [0.28, 2.5, null, null]}, "conductivity_over_relaxation_time_by_axis_1e18_per_ohm_m_s": {"a": {"300 K": [0.35, 2.8, null, null], "600 K": [0.31, 2.7, null, null], "900 K": [0.28, 2.5, null, null]}, "b": {"300 K": [0.35, 2.8, null, null], "600 K": [0.31, 2.6, null, null], "900 K": [0.28, 2.5, null, null]}, "c": {"300 K": [0.35, 2.8, null, null], "600 K": [0.31, 2.6, null, null], "900 K": [0.28, 2.5, null, null]}}, "undoped_seebeck_coefficient_microvolt_per_K": {"600 K": -638, "900 K": -403}, "undoped_seebeck_coefficient_with_scattering_by_density_of_states_microvolt_per_K": {"600 K": -876, "900 K": -575}, "undoped_seebeck_coefficient_by_axis_microvolt_per_K": {"a": {"600 K": -583, "900 K": -373}, "b": {"600 K": -688, "900 K": -429}, "c": {"600 K": -647, "900 K": -408}}, "undoped_conductivity_over_relaxation_time_1e18_per_ohm_m_s": {"600 K": 0.00011, "900 K": 0.0067}, "undoped_conductivity_over_relaxation_time_by_axis_1e18_per_ohm_m_s": {"a": {"600 K": 0.00012, "900 K": 0.0068}, "b": {"600 K": 0.00011, "900 K": 0.0065}, "c": {"600 K": 0.00011, "900 K": 0.0066}}, "undoped_carriers_of_each_sign_per_cm3": {"600 K": 300000000000000.0, "900 K": 2e+16}, "fermi_level_above_the_conduction_band_bottom_eV": {"300 K": [0.04, 0.2, null, null], "600 K": [-0.01, 0.18, null, null], "900 K": [-0.08, 0.15, null, null]}, "conductivity_mass_in_electron_masses": {"300 K": [0.081, 0.1, null, null], "600 K": [0.09, 0.11, null, null], "900 K": [0.1, 0.11, null, null]}, "seebeck_mass_in_electron_masses": {"300 K": [0.074, 0.082, null, null], "600 K": [0.077, 0.085, null, null], "900 K": [0.082, 0.089, null, null]}, "highest_power_factor_over_relaxation_time_1e10_W_per_m_K2_s": {"300 K": 1.0, "600 K": 2.8, "900 K": 5.1}, "doping_at_that_power_factor_per_cm3": {"300 K": 2e+18, "600 K": 5e+18, "900 K": 1e+19}, "seebeck_coefficient_at_that_power_factor_microvolt_per_K": {"300 K": -134, "600 K": -137, "900 K": -132}, "gap_of_these_bands_eV": 1.06}, "ground_state": {"method": "r²SCAN+rVV10", "program": "dft", "energy_above_hull_meV_per_atom": 4, "magnetic_order": "none"}, "notes_on_the_results": {"notes": ["The bands are r²SCAN's, corrected by a fit to HSE06's own levels at 42 k-points. Near the edges the fit misses a point that is left out of it by about 3 meV, on average.", "The bands have a gap of 1.06 eV, against a gap of 0.75 eV in r²SCAN with spin–orbit coupling.", "Within 0.3 eV of their bottom, the conduction bands have minima at Γ (one valley).", "The undoped values hang on the gap, and the coefficient above all on the assumption that electrons and holes have the same relaxation time. At 600 and 900 K they hold only for a perfect crystal, since a real one's defects can outnumber so few carriers. At 600 K the coefficient can be tens of μV/K off, since the sums count no state over 18 kT from the Fermi level. At 300 K the gap is too wide for the sums to give them.", "A null Seebeck coefficient at one doping is where the Fermi level would lie over 0.5 eV beyond the gap, which wasn't calculated.", "The remaining notes are on the crystal's structure and ground state.", "At its size, the gap in r²SCAN+rVV10 is typically 20 to 40% too narrow, by our tests, and can be under half the real one."]}, "run_times": {"this_property": ["r²SCAN single point, 2 runs (8 atoms): 9 s (54 k-points) and 14 s (225 k-points) on 4 vCPUs (AMD EPYC).", "r²SCAN single point with band energies (8 atoms, 120 k-points, bands at 124 k-points): 11 s on 16 vCPUs (AMD EPYC).", "r²SCAN single point with band energies (8 atoms, 120 k-points, bands at 4 k-points): 10 s on 4 vCPUs (AMD EPYC).", "r²SCAN+SOC single point with band energies, 6 runs (8 atoms, 96 k-points): from 10 s (bands at 21 k-points) to 38 s (bands at 123 k-points) on 16 vCPUs (AMD EPYC), summing to 1.9 min.", "Gaussian-process model of a hybrid's correction to the bands, 3 runs: 2 to 3 s each on 4 vCPUs (AMD EPYC), summing to 8 s.", "HSE06+SOC single point with band energies, 2 runs (8 atoms, 45 k-points, light settings): 2.6 min (bands at 12 k-points) and 3.5 min (bands at 18 k-points) on 16 vCPUs (AMD EPYC).", "BoltzTraP2, band interpolation and Boltzmann transport (8 atoms, 18 bands, 268 irreducible k-points): 32 s on 4 vCPUs (AMD EPYC).", "BoltzTraP2, band interpolation and search for valleys (8 atoms, 18 bands, 268 irreducible k-points): 21 s on 4 vCPUs (AMD EPYC).", "Together these used 2.3 vCPU-hours."]}}